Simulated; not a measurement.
{"formula": "CuBeGaSe3", "space_group": "Cm", "property": "point defect", "of": {"defect": "Si on Ga's site"}, "method": {"name": "r²SCAN supercell at one k-point, searched from several starting structures in PBEsol, corrected for its size, and set against HSE06's band edges", "program": "VASP 6.6.1, with our DFT code for the band edges and the permittivity, and pydefect 0.10.1 for the correction"}, "notes": ["Charges from +1 to −1 were calculated, in a supercell of 54 atoms whose images lie 11.5 Å apart. There, at one mean-value k-point, away from Γ, VASP relaxed twelve defect structures with PBEsol, and then, with r²SCAN, the best at each charge that the defect held. A relaxation stops, often at its first step in the second functional, once it is predicted to gain under 4 meV more in the first or 8 meV in the second, and that gain is counted. One that runs out of steps may have up to 50 meV left. The size correction (after Kumagai and Oba) uses a static permittivity of 9.7 to 10.3 by axis.", "Only the nearest neighbours are listed, so longer bonds may be left out.", "The remaining notes are on the crystal's structure and ground state.", "r²SCAN puts Cu's and Ag's filled d levels too high, so such a compound's gap is typically 0.6 to 1.1 eV too narrow, and can close."], "caution": "Some of these results are doubtful; see the notes after them.", "structure": {"cell": {"a": 12.736, "b": 3.841, "c": 5.482, "beta": 115.42}, "sites": [["Cu", "2a", 0, 0, 0], ["Be", "2a", 0.3395, 0, 0.3417], ["Ga", "2a", 0.6694, 0, 0.6829], ["Se", "2a", 0.1771, 0, 0.4139], ["Se", "2a", 0.4933, 0, 0.7338], ["Se", "2a", 0.8373, 0, 0.1153]], "relaxed_in": "r²SCAN", "starting_structure": "a calculated one, made by putting other elements into a structure from the Materials Project or the Crystallography Open Database and relaxing it with the learned potential PET-OMat"}, "values": {"host_band_gap_eV": 1.79, "stable_charges": [1, -1], "further_charges_may_be_stable": true, "transition_levels": [{"charges": "+1/-1", "above_valence_band_eV": 1.29, "below_conduction_band_eV": 0.5}], "formation_energy_with_fermi_level_at_valence_band_top_eV": {"+1": 0.18, "0": 1.51, "-1": 2.76}, "formation_energy_with_fermi_level_in_mid_gap_eV": 1.08, "growth_for_these_energies": {"favours_the_defect": "most", "chemical_potentials_from_elements_at_0_K_eV": {"Si": -0.3, "Ga": -1.02}, "in_equilibrium_with": ["the phases into which the crystal would decompose, in its place", "solid CuGaSe₂ from the Materials Project", "solid Cu₄Si from our own calculations", "solid SiSe₂ from the Materials Project", "solid Cu₃SiSe₄ from OQMD"]}, "capture_of_a_carrier": {"charge_before": -1, "captures": "hole", "zero_phonon_line_eV": 1.25, "relaxation_energy_eV": 0.68, "mean_phonon_energy_meV": 15, "huang_rhys_factor": 46.4, "classical_barrier_to_nonradiative_capture_eV": 0.12, "emission_peak_if_radiative_eV": 0.57, "emission_width_at_300_K_eV": 0.45}}, "ground_state": {"method": "r²SCAN", "program": "our DFT code", "energy_above_hull_meV_per_atom": 27, "magnetic_order": "none"}, "notes_on_the_results": {"notes": ["Aligned by the mean electrostatic potential, HSE06's valence-band top lies 0.58 eV below r²SCAN's, and its conduction-band bottom 0.18 eV above r²SCAN's, whose gap is 1.03 eV with the supercell's settings. Unless it is said below, a deep level stays put while those edges move, so its depth changes by that edge's shift.", "The level (+1/−1) takes more than one electron at once, but there the charge 0 lies 0.04 eV higher, so near that a negative U isn't shown.", "At a charge of +1, it has 4 Se at 2.29 to 2.36 Å, where Ga had 4 Se at 2.38 to 2.45 Å. At a charge of −1, it has 3 Se at 2.35 to 2.59 Å, 1 Cu at 2.59 Å and 1 Ga at 2.74 Å, where Ga had 4 Se at 2.38 to 2.45 Å (of which 1 Se is now 3.73 Å away), and lies 1.5 Å off the site.", "These energies put the crystal 27 meV per atom above its competing phases of other formulas, which is within the functional's error, so it is taken as level with them, which narrows the chemical potentials' range or fixes them.", "At a charge of −1 the defect can capture a hole from the valence-band top, which frees 1.25 eV. The atoms then move, by 8.0 amu^½ Å in mass-weighted distance, and give 0.68 eV to phonons, so the emission peaks at 0.57 eV. Of that relaxation, 0.05 eV is the correction for the cell's size, mostly for the ions' polarisation beyond it. The motion and its forces are only those within the cell. By the forces that set off that motion, the phonons' mean energy is 15 meV, and so the Huang–Rhys factor is 46. That makes the band 0.24 eV wide at half its height in the cold, and 0.45 eV at 300 K. The two states' parabolas cross 0.12 eV up, which is the classical barrier to capture without light. Any error in HSE06's gap passes into these energies. This capture is at the level (0/−1), 1.25 eV above the valence-band top and 0.54 eV below the conduction-band bottom. That isn't among the levels above, since the state at a charge of 0 misses being stable by 0.04 eV where it comes nearest. In that state, with one unpaired electron and 66% of the atoms' spin on one Si and two Se, it has 4 Se at 2.38 to 2.58 Å, where Ga had 4 Se at 2.38 to 2.45 Å. Stiff modes rule the phonons' mean energy, so the Huang–Rhys factor is a lower bound. In our tests in GaN, this method's emission peaks were 0.15 to 0.9 eV too low.", "These further numbers aren't settled. At a charge of 0 the search for a trapped electron found one that is bound by 0.58 eV, but only 24% of it lies on its leading atom. The distortion that traps the electron costs 0.53 eV, so that its light would peak at 0.68 eV."], "on_the_method": {"known_error": "Twenty donors' levels were 0.15 eV from measured ones on average, but the seven deeper than 0.1 eV were 0.4 off and the worst 1.4; formation energies were 0.5 eV off for Schottky and Frenkel pairs, nearly all in halides, and a like calculation of neutral oxygen vacancies was 0.8 eV off."}}, "run_times": {"this_property": ["Our DFT code, r²SCAN single point (6 atoms, 72 k-points): 5 s on 4 vCPUs (AMD EPYC 9R45).", "Our DFT code, HSE06 single point with band energies (6 atoms, 135 k-points, bands at 4 k-points): 91 s on 16 vCPUs (AMD EPYC).", "Our DFT code, r²SCAN single point with band energies (6 atoms, 144 k-points, bands at 4 k-points): 9 s on 4 vCPUs (AMD EPYC).", "Our DFT code, r²SCAN DFPT Γ-point phonons, permittivity and Born charges with their ground state (6 atoms, 192 k-points, 1,296-point k-mesh for the density and further k-points of its own for the field's response): 2.0 min on 16 vCPUs (AMD EPYC).", "pydefect, finite-size charge corrections, 17 runs: 2 to 3 s each on 4 vCPUs, summing to 37 s.", "Its runs, timed or not, include those on the perfect crystal, and any on an element, but not those behind its hull of competing phases."]}}